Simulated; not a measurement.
{"property": "capture of carriers at a defect's level", "host": "monoclinic HfO₂", "formula": "HfO2", "space_group": "P2_1/c", "defect": "Mg on a site of Hf next to N on a site of O", "symbol": "Mg_Hf–N_O", "level": "(+1/0)", "lies_on": "site 2 of O's 2 kinds (3 Hf at a mean 2.08 Å in the crystal)", "method": "Every value is calculated by DFT, and not measured, in our plane-wave PAW DFT code. Each is under its method's name: the screened hybrid HSE06; DD-r²SCAN, which is r²SCAN with a share of 1/ε∞ = 0.22 of unscreened exact exchange; the middle-range hybrid HISS; or plain r²SCAN, whose gap is too narrow. The cell has 144 sites, on r²SCAN's lattice, with one mean-value k-point and smooth cutoffs centred on 510 eV (HSE06 and HISS) and 540 eV (DD-r²SCAN and r²SCAN). Each charge's start came from a search of many sites, shapes and spins in r²SCAN and HSE06, on an earlier build. HSE06 relaxed those starts. To find two states that a downhill path joins, one charge's structure is then given the other charge and relaxed. Each method relaxed both states at those spins, and followed each along the line through the minima, with closed shells kept unpolarised. Lower electronic states were searched for at both minima's structures, and not at the other points. The points take a looser SCF tolerance than the default, which moved a test's energy by under 0.2 meV. Where the carrier leaves its orbital on the defect, the difference of the two curves is extended as a straight line. Levels have Kumagai and Oba's correction (Phys. Rev. B 89, 195205), and count from that method's own band edges. The ions beyond the cell are added, as a second vibration that a point charge displaces, to the relaxation energies, Huang–Rhys factors, light, barriers and cross-sections. Cross-sections follow Alkauskas, Yan and Van de Walle (Phys. Rev. B 90, 075202), on each method's anharmonic curves. All take HSE06's electron–phonon coupling with the bands within 26 meV of the edge, uncorrected for the cell's charge, and a point charge's Sommerfeld factor at HSE06's harmonic mean mass. That analysis is by our own code. There is no spin–orbit coupling, dispersion term, vibrational entropy or narrowing of the gap by vibrations.", "lab_check": {"result": "This kind missed most of the marks that were set before it was compared with measurements. Only its levels passed. The figures are HSE06's, mostly for Si, Ge and GaN, and no gate oxide or silicon nitride was checked.", "levels": "Passed in HSE06 and DD-r²SCAN, and missed in the other two. 55 of 57 were found, and missed by 0.13 eV on average (10% of the gap), and by up to 0.67. DD-r²SCAN's missed by 0.13, HISS's by 0.18 and r²SCAN's by 0.28. Differences within a host missed by 0.14 eV, which is 90% of their mean size, though those over 0.2 eV had the right sign in 93% of pairs. The only three in oxides (Ga₂O₃ and ZnO) were all about 0.4 eV too shallow (34 to 71% of their depth). HSE06's gaps of GaN and AlN are 8% too narrow, and the other hybrids' 5 to 16% too wide. Oxides' gaps may be further off.", "relaxation_energies": "Missed. 20 were too large by 0.17 eV on average (53% of the measured mean), as an offset and not a factor, and the other hybrids' were larger still. In GaN about 0.07 eV of that comes from how the measured ones are defined. Changes within a host were good to 28%, and those over 0.1 eV had the right sign in 96% of pairs. Ten phonon energies were 37% too low, largely as they leave out the ions beyond the cell.", "light": "Missed. All 16 energies were too low, by 0.45 eV on average (17%; DD-r²SCAN's missed by 12% and HISS's by 11%) and by up to 1.3 in ZnO, though changes over 0.2 eV within a host all had the right sign. Ten widths in GaN were within 11% on average, but their order was unreliable.", "cross_sections": "Missed badly. 30 of 44 got a value. The 16 that release under three times their relaxation energy were off by a median factor of 10, and by up to 10⁵. The other 14 were off by a median factor of about 6,000, and by up to 10¹⁰ or more, nearly all too low, as were all 7 at attractive centres.", "barriers": "Missed. The cross-sections' own had a value for only 11, which missed by 0.02 eV on average, or as much as their size. Of the 16 classical barriers on the curves, 8 were under 0.1 eV, and the rest were 0.12 to 2.3 eV. So a high barrier or a small cross-section here doesn't show that the real capture is slow."}, "known_error": "A random sample, of 69 levels of 25 defects, was repeated in HSE06 in a cell about twice as large, at one k-point. In gaps over 2 eV the levels moved by 0.3% of the gap on average, the relaxation energies by 1.5% of their mean and the barriers by 5% of theirs. In narrower gaps those were 1.3%, 7% and 27%, the last mostly in a few cases. Cross-sections typically moved under twofold, but at worst by over 10⁵ (in Ge). By the later, fuller set of those repeats, about one in nine distances between the minima, and one in seven Huang–Rhys factors, moved by 10% or more. Searching 26 crossings in all coordinates changed their barriers by about 20% of their mean, and lowered 5 by over 0.1 eV. In a small cell, VASP's HSE06 repeated 172 sums of the two relaxation energies to 0.3% of their mean in the wider gaps, and to 0.5% in the narrower. In one more it ended in another electronic state, and was 55% higher. A barrier that rests on an extended curve is rough. Searching 61 defects again, with three times the random moves, found a lower state at 7 of their 183 stable charges (4%).", "definitions": "Q is the mass-weighted distance along the straight line from the higher charge's minimum (x = 0) to the lower's (x = 1). A charge's relaxation energy is its energy at the other's structure above its own minimum. Its phonon energy is from the cell's curvature along Q about that minimum, and its Huang–Rhys factor counts the phonons in its relaxation. A barrier on the curves is the least classical energy at which the two states meet, with the carrier at its band's edge. Tunnelling or a crossing off the line can make a real activation energy far lower, and a repulsive centre's field adds to it. Marcus's is (released − λ)²/4λ, for the mean relaxation energy λ, where the two are within twofold. A capture is inverted if it releases more than the final charge's relaxation energy. Light's energies are vertical ones, between the level and that band's edge. They're given where they lie in the gap and both charges keep the carrier on the defect, and don't show that it glows. A width is at half height, for a Gaussian. It takes one vibration along the line for all those in the cell, and so is narrower than they would give wherever soft and stiff ones both take part. A cross-section is for direct capture by many phonons alone, into one final structure, and is the coefficient over √(3kT/m), with the density-of-states mass. It leaves out capture through excited or hydrogen-like states, other vibrations, Auger capture and light, so a real one can be far larger. The carrier is taken to be in its band, though many oxides trap holes by themselves. A host's atom between the sites, with an empty site beside it, has sometimes just swung aside by about 1 Å, with its bonds whole. A small v is a vacancy.", "notes_with_values_in_HSE06_unless_they_name_another_method": ["In this host HSE06 traps a hole with no defect, about 0.11 eV from its band's edge. So a defect binds one only by as much as its level is deeper than that.", "Some of these results are doubtful; see the notes after them."], "band_gap_eV": {"HSE06": 5.72, "DD-r²SCAN": 6.58, "HISS": 6.58, "r²SCAN": 4.59}, "level_above_valence_band_eV": {"HSE06": 1.66, "DD-r²SCAN": 1.91, "HISS": 2.05, "r²SCAN": 0.94}, "distance_between_the_minima_u½Å": {"HSE06": 3.42, "DD-r²SCAN": 3.43, "HISS": 3.43, "r²SCAN": 3.31}, "longest_move_of_an_atom_Å": {"HSE06": 0.28, "DD-r²SCAN": 0.3, "HISS": 0.3, "r²SCAN": 0.26}, "part_of_each_relaxation_energy_from_ions_beyond_the_cell_eV": 0.28, "states": [{"charge": 1, "net_spin_μB": 0, "structure_in_HSE06": "One O lies between the sites, with 1 N at 1.24 Å, 2 Hf at 2.32 to 2.88 Å, 1 Mg at 2.41 Å and 6 O at 2.52 to 2.92 Å. One Mg lies 0.36 Å from a 7-fold site of Hf, with 6 O at 1.96 to 2.41 Å. One N lies 0.80 Å from a 3-fold site of O, with 1 O at 1.24 Å and 2 Hf at 2.24 to 2.33 Å. A 3-fold site of O is empty, 1.10 Å from the O, 2.35 Å from the Mg and 2.26 Å from the N.", "relaxation_energy_eV": {"HSE06": 1.42, "DD-r²SCAN": 1.49, "HISS": 1.62, "r²SCAN": 1.13}, "phonon_energy_meV": {"HSE06": 31, "DD-r²SCAN": 32, "HISS": 33, "r²SCAN": 29}, "Huang_Rhys_factor": {"HSE06": 40.0, "DD-r²SCAN": 42.0, "HISS": 44.0, "r²SCAN": 33.0}}, {"charge": 0, "net_spin_μB": 1, "structure_in_HSE06": "One Mg lies on a 7-fold site of Hf, with 6 O at 2.00 to 2.29 Å and 1 N at 2.37 Å. One N lies 0.73 Å from a 3-fold site of O, with 1 O at 1.36 Å, 2 Hf at 2.21 to 2.24 Å and 1 Mg at 2.37 Å. Those two atoms are 2.37 Å apart. Of the host's other atoms, these have drawn apart: Hf–O from 2.14 to 3.07 Å.", "relaxation_energy_eV": {"HSE06": 1.56, "DD-r²SCAN": 1.6, "HISS": 1.67, "r²SCAN": 1.45}, "phonon_energy_meV": {"HSE06": 30, "DD-r²SCAN": 30, "HISS": 31, "r²SCAN": 29}, "Huang_Rhys_factor": {"HSE06": 46.0, "DD-r²SCAN": 47.0, "HISS": 48.0, "r²SCAN": 44.0}}], "electron_capture": {"reaction": "Mg_Hf–N_O(+1) + e⁻ → Mg_Hf–N_O(0)", "centre": "attractive", "energy_released_eV": {"HSE06": 4.06, "DD-r²SCAN": 4.67, "HISS": 4.52, "r²SCAN": 3.65}, "Marcus's_barrier_eV": {"HSE06": 1.11, "DD-r²SCAN": 1.57, "HISS": 1.26, "r²SCAN": 1.08}, "emitted_light_eV": {"HSE06": 2.5, "DD-r²SCAN": 3.06, "HISS": 2.86, "r²SCAN": 2.2}, "its_width_at_0_K_eV": {"HSE06": 0.59, "DD-r²SCAN": 0.6, "HISS": 0.6, "r²SCAN": 0.59}, "absorbed_light_that_frees_the_carrier_eV": {"HSE06": 5.48, "DD-r²SCAN": 6.16, "HISS": 6.15}, "doubts_on_the_cross_section": "An attractive centre often captures much faster through its hydrogen-like states.", "direct_multiphonon_cross_section_at_300_K_cm²": {"HSE06": "under 1e-24", "DD-r²SCAN": "under 1e-24", "HISS": "under 1e-24", "r²SCAN": 2.7e-23}, "in_HSE06": {"coupling_eV_per_u½Å": 0.0044, "coupling_taken_at": "Mg_Hf–N_O(0)", "Sommerfeld_factor_at_300_K": 10.0}}, "hole_capture": {"reaction": "Mg_Hf–N_O(0) + h⁺ → Mg_Hf–N_O(+1)", "centre": "neutral", "energy_released_eV": {"HSE06": 1.66, "DD-r²SCAN": 1.91, "HISS": 2.05, "r²SCAN": 0.94}, "barrier_on_the_curves_eV": {"HSE06": 0.01, "DD-r²SCAN": 0.04, "HISS": 0.03, "r²SCAN": 0.01}, "Marcus's_barrier_eV": {"HSE06": 0.01, "DD-r²SCAN": 0.02, "HISS": 0.03, "r²SCAN": 0.02}, "emitted_light_eV": {"HSE06": 0.24, "DD-r²SCAN": 0.42, "HISS": 0.43}, "absorbed_light_that_frees_the_carrier_eV": {"HSE06": 3.22, "DD-r²SCAN": 3.52, "HISS": 3.72, "r²SCAN": 2.39}, "doubts_on_the_cross_section": "A value over 1.4e-14 cm² passes what s-wave scattering allows at 300 K, so it only shows that the capture is very fast.", "direct_multiphonon_cross_section_at_300_K_cm²": {"HSE06": 1.4e-14, "DD-r²SCAN": 7.2e-15, "HISS": 7.6e-15, "r²SCAN": 1.4e-14}, "its_range_among_the_hybrids_in_decades": 0.3, "in_HSE06": {"coupling_eV_per_u½Å": 0.021, "coupling_taken_at": "Mg_Hf–N_O(+1)", "Sommerfeld_factor_at_300_K": 1.0, "coefficient_at_300_K_cm³_per_s": 9.4e-08, "cross_section_cm²": {"150 K": 1.9e-14, "450 K": 1.2e-14}, "its_activation_energy_near_300_K_eV": -0.01}}, "agreement_between_methods": {"the_level_lies": {"in the gap's lower half": "HSE06, DD-r²SCAN, HISS and r²SCAN"}, "the_lower_barrier_on_the_curves_is": {"the hole's": "HSE06, DD-r²SCAN, HISS and r²SCAN"}, "the_electron's_capture_is": {"inverted": "HSE06, DD-r²SCAN, HISS and r²SCAN"}, "the_hole's_capture_is": {"inverted": "HSE06, DD-r²SCAN and HISS", "not inverted": "r²SCAN"}, "range_of_λ_among_the_hybrids_as_percent_of_its_mean": 10}, "atoms_in_HSE06": {"orbital_that_takes_the_carrier": "By Löwdin's projections at x = 0.5 and one k-point, which can make like atoms differ, it has 54% on N1 (mostly p), 23% on O1 (mostly p) and 7% on O7 (mostly p), and 1% on the half of the atoms that is furthest from the defect.", "bonds_and_near_distances_that_change_most_Å_from_+1_to_0": ["O1–Mg1 2.412 → 2.151", "Mg1–N1 2.571 → 2.369", "Hf1–O1 2.882 → 3.011", "O1–N1 1.240 → 1.363", "Hf2–O1 2.321 → 2.200", "Hf4–N1 2.333 → 2.239"], "columns": "atom | place at x = 0, in Å from the defect's middle | move to x = 1, in Å | moments at x = 0 and 1, in μB | Bader charges likewise", "nearest_atoms": ["O1 | 0.31 0.65 0.09 | 0.03 -0.19 -0.21 | 0.00 0.19 | -0.69 -0.89", "N1 | 0.30 0.21 1.25 | -0.03 -0.12 -0.06 | 0.00 0.61 | -0.19 -0.58", "O2 | -1.53 -2.59 -1.75 | 0.03 0.02 0.01 | 0.00 0.00 | -1.45 -1.45", "O3 | 0.89 -2.03 0.06 | 0.02 -0.13 -0.01 | 0.00 0.01 | -1.41 -1.39", "O4 | -1.94 -2.64 0.93 | 0.01 0.02 0.00 | 0.00 0.00 | -1.44 -1.44", "O5 | -1.74 0.02 -1.89 | -0.08 0.01 -0.04 | 0.00 0.00 | -1.44 -1.43", "O6 | -2.32 0.05 0.79 | -0.04 0.03 -0.02 | 0.00 0.02 | -1.43 -1.43", "Hf1 | -1.39 1.17 2.36 | 0.09 0.00 -0.05 | 0.00 0.02 | 2.73 2.74", "Hf2 | 2.27 1.62 -0.68 | -0.11 -0.04 0.04 | 0.00 0.02 | 2.75 2.76", "Hf3 | -0.44 1.18 -3.01 | -0.01 -0.01 0.02 | 0.00 0.00 | 2.75 2.74", "O7 | 0.49 2.11 2.53 | -0.05 0.17 0.11 | 0.00 0.04 | -1.29 -1.35", "Hf4 | 1.77 -1.50 1.86 | -0.05 0.00 -0.04 | 0.00 0.02 | 2.72 2.72", "O8 | 1.31 2.11 -2.48 | -0.02 0.00 0.00 | 0.00 0.00 | -1.38 -1.38"]}, "curves_in_HSE06": {"columns": "x | Q in u½Å | the cell's energy in eV above its own minimum, of Mg_Hf–N_O(+1) | of Mg_Hf–N_O(0). Brackets mark a point that the curve leaves out, as one charge's electrons are changing their state there or before it, and a dash one that wasn't obtained.", "points": ["-1.29 | -4.41 | 2.616 | (6.598)", "-0.97 | -3.31 | 1.415 | 5.079", "-0.65 | -2.22 | 0.615 | 3.560", "-0.33 | -1.14 | 0.155 | 2.294", "0.00 | 0.00 | 0.000 | 1.271", "0.25 | 0.85 | 0.080 | 0.707", "0.50 | 1.71 | 0.309 | 0.311", "0.75 | 2.56 | 0.667 | 0.077", "1.00 | 3.42 | 1.132 | 0.000", "1.34 | 4.57 | 1.885 | 0.136", "1.71 | 5.84 | 2.797 | 0.596", "2.09 | 7.13 | (3.772) | 1.398", "2.49 | 8.50 | – | 2.600"]}, "host_crystal": {"primitive_cell_Å": ["5.1136 0.0000 -0.0068", "0.0000 5.1816 0.0000", "-0.8647 0.0000 5.2237"], "supercell_matrix": [[-1, 2, -1], [1, 2, 1], [2, -1, -1]], "nearest_image_Å": 12.4, "means_over_directions_in_r²SCAN": {"optical_permittivity": 4.55, "static_permittivity": 17.6, "mean_longitudinal_optical_phonon_meV": 83}, "masses_of_one_band_and_valley_in_HSE06": {"electron": {"density_of_states": 1.6, "harmonic_mean": 1.3}, "hole": {"density_of_states": 3.1, "harmonic_mean": 2.7}}}, "notes_on_the_results": {"notes_with_values_in_HSE06_unless_they_name_another_method": ["This Mg_Hf–N_O(+1) lies 0.57 eV above the lowest that was found at that charge, and so is metastable. The level between the two charges' lowest states is at 2.23 eV from the valence band's edge.", "At its own structure Mg_Hf–N_O(+1) has a lower electronic state than the one whose values are given: by 0.10 eV in HSE06 (net spin 0 μB), 0.23 eV in DD-r²SCAN (net spin 2 μB), 0.20 eV in HISS (net spin 2 μB) and 0.08 eV in r²SCAN (net spin 0 μB).", "At the other charge's structure Mg_Hf–N_O(+1) has a lower electronic state than the one whose values are given: by 0.46 eV in HSE06 (net spin 2 μB), 0.66 eV in DD-r²SCAN (net spin 2 μB), 0.64 eV in HISS (net spin 2 μB) and 0.33 eV in r²SCAN (net spin 2 μB)."]}, "run_times": ["HSE06 relaxation and search for lower electronic states in our DFT code, 4 runs (144 atoms): 34 to 276 s each on one H100.", "HSE06 in our DFT code: both charges' relaxations, the points of both curves, and the searches for lower electronic states (144 atoms): 557 s on one H100.", "HSE06 relaxation of the perfect supercell, and band edges in the primitive cell, in our DFT code (144 atoms): 19 s on one H200.", "HSE06 electron–phonon couplings with the band edges in our DFT code (144 atoms): 175 s on one H100.", "DD-r²SCAN in our DFT code: both charges' relaxations, the points of both curves, and the searches for lower electronic states (144 atoms): 418 s on one H100.", "DD-r²SCAN relaxation of the perfect supercell, and band edges in the primitive cell, in our DFT code (144 atoms): 17 s on one H200.", "HISS in our DFT code: both charges' relaxations, the points of both curves, and the searches for lower electronic states (144 atoms): 437 s on one H100.", "HISS relaxation of the perfect supercell, and band edges in the primitive cell, in our DFT code (144 atoms): 49 s on one H200.", "r²SCAN in our DFT code: both charges' relaxations, the points of both curves, and the searches for lower electronic states (144 atoms): 2,132 s on 32 vCPUs (AMD EPYC 9755).", "r²SCAN relaxation of the perfect supercell, and band edges in the primitive cell, in our DFT code (144 atoms): 20 s on 32 vCPUs (AMD EPYC)."]}